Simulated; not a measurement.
{"formula": "Sr2Ta2O7", "space_group": "Cmc2_1", "property": "quasiparticle band gap", "method": {"name": "G₀W₀ from r²SCAN, without phonons or spin–orbit coupling, but for the values that name the coupling", "program": "dft", "known_error": "In our tests on 47 oxides of early transition metals, G₀W₀ from r²SCAN was nearly always too wide: by 0.3 eV on average against ten band gaps, and by 1.2 against 37 edges of absorption. With Ti, V or Cr that is probably partly because our basis is incomplete."}, "notes": ["For the gap with spin–orbit coupling, each band edge is moved as the coupling moves it in r²SCAN.", "Excitons absorb light below this gap: by some tens of meV in a covalent semiconductor, by up to several tenths of an eV in an oxide, and by 1 to 4 eV where molecular ions or separate groups, such as NO₂⁻ or VO₄³⁻, hold them.", "The DFT code gives the quasiparticle levels, and our own scripts extrapolate them in plane waves and k-points and interpolate them onto a denser mesh of k-points.", "Coordinates of k are in the reciprocal axes of the conventional cell."], "caution": "Some of these results are doubtful; see the notes after them.", "structure": {"cell": {"a": 3.959, "b": 27.291, "c": 5.7}, "sites": [["Sr", "4a", 0, 0.0533, 0], ["Sr", "4a", 0, 0.2133, 0.4838], ["Ta", "4a", 0, 0.3402, 0.4919], ["Ta", "4a", 0, 0.4449, 0.9975], ["O", "4a", 0, 0.0471, 0.501], ["O", "4a", 0, 0.1494, 0.998], ["O", "4a", 0, 0.292, 0.7234], ["O", "4a", 0, 0.2954, 0.2471], ["O", "4a", 0, 0.3985, 0.7513], ["O", "4a", 0, 0.403, 0.2668], ["O", "4a", 0, 0.4979, 0.7413]], "relaxed_in": "r²SCAN", "starting_structure": "a calculated one from the Materials Project"}, "values": {"band_gap_eV": 5.09, "gap_type": "indirect, but nearly direct", "valence_top_at": "near k = (0.19, 0.08, 0.03)", "conduction_bottom_at": "Γ", "least_direct_gap_eV": 5.12, "least_direct_gap_at": "Γ", "numerical_error_eV": 0.08, "quasiparticle_weight_at_valence_top": 0.76, "quasiparticle_weight_at_conduction_bottom": 0.82, "gap_between_the_same_states_in_r²SCAN_eV": 3.51, "gap_between_the_same_states_with_bare_exchange_eV": 13.5, "band_gap_with_spin_orbit_eV": 5.05, "least_direct_gap_with_spin_orbit_eV": 5.08}, "measured": ["Measured on Sr2Ta2O7 (Cmcm): band gap 4.6 eV.", "Measured on Sr2Ta2O7 (Cmcm): band gap 4.6 eV (powder).", "Measured on Sr2Ta2O7 (Cmcm): band gap 4.5 eV."], "ground_state": {"method": "r²SCAN", "program": "dft", "energy_above_hull_meV_per_atom": 0, "band_gap_eV": 3.5, "band_gap_with_spin_orbit_eV": 3.46, "magnetic_order": "none"}, "notes_on_the_results": {"notes": ["Other k-points, in another valley or along a flat band, lie so near an edge in energy that whether the gap is direct is too close to tell. Taken at face value, the valence band is 0.02 eV lower at the zone-boundary point k = (0.5, 0.5, 0) than at a point near k = (0.19, 0.08, 0.03).", "In r²SCAN the valence-band top is at Γ, where G₀W₀'s band is too near its own top to tell which is higher.", "On 15 k-points, with the screening and the empty bands cut off at 100 eV, G₀W₀'s gap is an unconverged 4.77 eV. Extrapolating the mesh, from 6 and 15 points, changes that by −0.01 eV. Extrapolating the basis, by runs with harder PAW files and cutoffs of up to 260 eV on a coarser mesh, and by a remainder that is fitted to higher cutoffs in small cells, changes it by +0.33 eV. An edge lies between the mesh's points, where the correction is interpolated. The numerical error is about ±0.08 eV, mostly from the basis."]}, "run_times": {"this_property": ["G₀W₀@r²SCAN quasiparticle energies with their ground state, 2 runs (22 atoms, 787 bands, 100 eV screening cutoff): 60 s (2×2×2 k-mesh) and 76 s (6 k-points) on 4 vCPUs (AMD EPYC).", "G₀W₀@r²SCAN quasiparticle energies with their ground state, 3 runs (22 atoms): from 44 s (2×2×2 k-mesh, 868 bands, 105 eV screening cutoff) to 1.8 min (2×2×2 k-mesh, 1,598 bands, 165 eV screening cutoff) on 16 vCPUs (AMD EPYC), summing to 3.4 min.", "G₀W₀@r²SCAN quasiparticle energies with their ground state (22 atoms, 2×2×2 k-mesh, 3,047 bands, 260 eV screening cutoff): 4.4 min on 60 vCPUs (Intel Xeon).", "r²SCAN single point with band energies (22 atoms, 40 k-points, bands at 7 k-points): 23 s on 4 vCPUs (AMD EPYC).", "r²SCAN+SOC single point with band energies (22 atoms, 40 k-points, with a search for the band edges over many further k-points): 35 s on 16 vCPUs (AMD EPYC).", "Together these used 5.6 vCPU-hours."]}}